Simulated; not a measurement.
{"formula": "C14H10O4N2", "space_group": "P-1", "property": "electric field gradients and quadrupole couplings", "method": {"name": "r²SCAN+rVV10", "program": "dft", "known_error": "In our tests on 74 crystals, 83 quadrupole couplings of various elements lay typically 10% from the measured ones, and within 25% four times in five, though small ones can be far off."}, "notes": ["The gradients are for atoms at rest. Vzz is the tensor's principal value of largest size. A coupling is the size of eQVzz/h, for the isotope's tabulated quadrupole moment Q (Stone, IAEA, INDC(NDS)-0833, 2021). A site's number counts its element's sites in the structure's order.", "Our tests had no ²H, and no ¹⁴N in a molecule. Where water or a CH₃, NH₃ or NH₄ group turns, a measured coupling is an average, and can be far smaller."], "caution": "Some of these results are doubtful; see the notes after them.", "structure": {"cell": {"a": 3.623, "b": 6.133, "c": 12.697, "alpha": 79, "beta": 88.36, "gamma": 86.21}, "sites": [["C", "2i", 0.0492, 0.4522, 0.2315], ["C", "2i", 0.0986, 0.5626, 0.1258], ["C", "2i", 0.1326, 0.5537, 0.3155], ["C", "2i", 0.238, 0.7751, 0.104], ["C", "2i", 0.2725, 0.7645, 0.2941], ["C", "2i", 0.3259, 0.8746, 0.1879], ["C", "2i", 0.3712, 0.8714, 0.3831], ["H", "2i", 0.061, 0.711, 0.7538], ["H", "2i", 0.0932, 0.4701, 0.3977], ["H", "2i", 0.2771, 0.8565, 0.0213], ["H", "2i", 0.3567, 0.8467, 0.5365], ["H", "2i", 0.4373, 0.0377, 0.1728], ["O", "2i", 0.2724, 0.7672, 0.479], ["O", "2i", 0.4643, 0.9548, 0.632], ["N", "2i", -0.0011, 0.5555, 0.9529]], "relaxed_in": "r²SCAN+rVV10", "starting_structure": "a measured one from the Crystallography Open Database"}, "values": {"sites": {"C1": {"Vzz_1e21_V_per_m2": 3.4, "asymmetry": 0.11}, "C2": {"Vzz_1e21_V_per_m2": -2.69, "asymmetry": 0.77}, "C3": {"Vzz_1e21_V_per_m2": 3.46, "asymmetry": 0.15}, "C4": {"Vzz_1e21_V_per_m2": 2.98, "asymmetry": 0.15}, "C5": {"Vzz_1e21_V_per_m2": 2.18, "asymmetry": 0.74}, "C6": {"Vzz_1e21_V_per_m2": 3.37, "asymmetry": 0.13}, "C7": {"Vzz_1e21_V_per_m2": 3.74, "asymmetry": 0.85}, "H1": {"Vzz_1e21_V_per_m2": 2.82, "asymmetry": 0.05, "isotope": "2H", "quadrupole_coupling_size_MHz": 0.195, "highest_NQR_line_MHz": 0.149}, "H2": {"Vzz_1e21_V_per_m2": 2.83, "asymmetry": 0.05, "isotope": "2H", "quadrupole_coupling_size_MHz": 0.195, "highest_NQR_line_MHz": 0.149}, "H3": {"Vzz_1e21_V_per_m2": 2.88, "asymmetry": 0.04, "isotope": "2H", "quadrupole_coupling_size_MHz": 0.199, "highest_NQR_line_MHz": 0.151}, "H4": {"Vzz_1e21_V_per_m2": 2.16, "asymmetry": 0.17, "isotope": "2H", "quadrupole_coupling_size_MHz": 0.149, "highest_NQR_line_MHz": 0.118}, "H5": {"Vzz_1e21_V_per_m2": 2.84, "asymmetry": 0.05, "isotope": "2H", "quadrupole_coupling_size_MHz": 0.196, "highest_NQR_line_MHz": 0.149}, "O1": {"Vzz_1e21_V_per_m2": 12.5, "asymmetry": 0.13, "isotope": "17O", "quadrupole_coupling_size_MHz": 7.71, "highest_NQR_line_MHz": 2.31}, "O2": {"Vzz_1e21_V_per_m2": -12.8, "asymmetry": 0.42, "isotope": "17O", "quadrupole_coupling_size_MHz": 7.9, "highest_NQR_line_MHz": 2.3}, "N": {"Vzz_1e21_V_per_m2": -10.9, "asymmetry": 0.38, "Vzz_axis": "at 59° to its shortest bond (to N)", "isotope": "14N", "quadrupole_coupling_size_MHz": 5.37, "highest_NQR_line_MHz": 4.53}}}, "ground_state": {"method": "r²SCAN+rVV10", "program": "dft", "energy_above_hull_meV_per_atom": 247, "magnetic_order": "none"}, "notes_on_the_results": {"notes": ["By Löwdin's projections, N's p orbital along the axis of Vzz holds 1.56 electrons, and the two across it 1.05 each on average. These counts move charge from anions to cations, so they compare only between sites with like neighbours, and to about 0.03 electron. In our tests such counts followed large changes of a gradient, but not always those of about 10%.", "Where the asymmetry is near 1, Vzz's sign and axis say little.", "The remaining notes are on the crystal's structure and ground state.", "Its volume ends 7% smaller than in the measured structure from which it began. The calculation leaves out thermal and zero-point expansion.", "In our tests on crystals of molecules, so narrow a gap in r²SCAN+rVV10 was typically 25 to 40% narrower than HSE06's, which may itself be too narrow."]}, "run_times": {"this_property": ["r²SCAN+rVV10 single point with electric field gradients (30 atoms, 160 k-points): 12 s on 16 vCPUs (Intel Xeon).", "r²SCAN+rVV10 single point (30 atoms, 160 k-points): 21 s on 16 vCPUs (Intel Xeon).", "Together these used 8.8 vCPU-minutes."]}}